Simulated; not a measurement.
{"material": "amorphous SiO₂/largely crystalline HfO₂ with an oxide layer of Ta, at 10.9×10¹⁴ cations/cm²", "family": "thinner and thicker dipole layers between amorphous silica and largely crystalline hafnia", "design": {"dopant": "Ta", "codopant": null, "share": 50, "cations": 12}, "added_cations_1e14_per_cm2": {"Ta": 10.88}, "method": "Learned potentials made this structure. NEP89 quenched the two films, and PET-MAD relaxed them, and then, with every mass set to 25 u, melted the middle of the stack at 5000 K, held it at 3200 K for 4.5 ps, cooled it to 1400 K in 9 ps and then to 100 K, and relaxed it. r²SCAN at 500 eV (PAW, Γ point, dipole correction) then relaxed it for up to 12 steps, towards 0.12 eV/Å. Atoms tagged 0 stayed where the potentials put them, and those tagged 2 moved as one body. The undoped stacks' and crystalline oxides' values were calculated beforehand in the DFT code, with the same PAW files. A threshold shift is the vacuum step of a blank, which is the same stack with a layer of HfO₂, less this stack's. The blank's layer has as many cations as this one. What HSE06 adds to the blank is taken from a blank with eight. No cell was tested for whether bonds still join the silica to the hafnia.", "check_against_measurements": "At this dose the method failed its check. With La, Al and Y, mean shifts from the blank were 0.37 V off, where predicting no shift gives 0.29, though the three came out in the measured order. From the stack with no layer, which wasn't the check's zero, they were 0.20 V off. The measured values were interpolated or scaled from other doses, and the other elements and quantities are unchecked at this one. Measured with Ta alone, in other stacks: about +0.1 V from a cap of unknown dose (Sato et al., VLSI Symposium 2008).", "limits": "There is no silicon channel, gate metal or fixed charge, and the layer was put at the interface by hand. The potentials have no explicit long-range electrostatics. PET-MAD's energies favour large dipoles more than r²SCAN's do, so it probably exaggerates differences between layers. The slab's free faces can set its gap. The melt's height is fixed by an assumed volume for each oxide, which the added thickness mostly repeats.", "note": "This is one small glass. Its step scatters from glass to glass by 0.6 to 1.2 V, depending on the layer, so only the mean of many is a prediction. A state's shares are as the DFT code divides it among the atoms, and another division would give other shares.", "zero_of_the_shifts": "The blank only adds HfO₂ to HfO₂, which should shift nothing, yet its vacuum step lies 0.41 ± 0.05 V from that of the stack with no layer, for an unknown cause. So the zero of these shifts is unsure by about that much, and those from the blank were mostly more negative than the measured ones. This layer's mean shift is negative from the blank and positive from the stack with no layer, so the calculation doesn't show which way it moves a threshold.", "threshold_shift_of_all_cells_V": {"mean": -0.365, "standard_error": 0.061, "cells": 128, "mean_from_the_stack_with_no_layer": 0.045}, "r2SCAN": {"vacuum_step_hafnia_less_silica_eV": -2.305, "slab_gap_eV": 3.173, "highest_filled_state_shares": {"Si": 0.03, "O": 0.94, "Hf": 0.0, "Ta": 0.03}, "lowest_empty_state_shares": {"Si": 0.0, "O": 0.34, "Hf": 0.06, "Ta": 0.6}, "threshold_shift_V": 0.802, "largest_force_left_eV_per_angstrom": 0.172, "dopants": {"Ta": {"effective_coordination_number": 4.96, "oxygen_bond_angstrom": 1.931, "share_of_its_oxygens_on_Si": 0.3, "share_of_its_oxygens_on_Hf": 0.43}}, "Si_O_Si_bridges": 41, "oxygens_on_one_Si": 14, "O_O_bonds": 0}, "structure_from_the_learned_potentials": {"cell_angstrom": [10.5, 10.5, 31.0], "elements": "Si O O Si O O Si O O O O O O O O O O O Si Si O Si O O O O Si Si O O Si O O Si Si O Si O Si Si O O O O Si Si O O O O O O O Si Si O O O Si Si Si O O Si O O O Si O O O Si O O O O Hf O O O O Hf O O O O Hf O O O O O O Hf O Hf O O Hf O O O O Hf Hf Hf Hf Hf O Hf Hf Hf Hf O Hf Hf Hf O Hf O O O O Hf O Hf O O O O O O O O O O Hf O O Hf O Hf O O O O O O Ta Ta O O Ta Ta O O O Ta O O Ta O O O O Ta O O O O Ta Ta Ta O O O O Ta O O O O Ta O O O", "tags": "001001101000110110010000100110111011001001111000011011011100100101110101111211211112112222121222212212221121211121221122111221112212122211222112111111111111111111111111111111111111111111", "positions_angstrom": [[9.808, 4.388, 5.886], [6.827, 3.411, 7.679], [8.427, 6.777, 11.957], [0.954, 9.727, 6.333], [6.502, 7.398, 5.337], [4.951, 6.97, 9.826], [3.002, 4.525, 9.115], [2.878, 5.903, 8.242], [8.542, 7.675, 9.648], [0.759, 0.532, 5.347], [5.803, 4.938, 5.889], [9.678, 7.114, 7.341], [6.06, 4.262, 10.246], [3.785, 10.474, 11.19], [9.866, 4.404, 7.5], [3.423, 8.585, 9.045], [5.608, 8.179, 12.267], [4.779, 7.23, 7.174], [6.358, 0.833, 6.321], [9.135, 1.675, 10.505], [8.28, 4.0, 5.491], [10.03, 7.358, 5.778], [0.396, 3.266, 5.393], [7.738, 0.859, 7.22], [7.668, 1.615, 11.09], [0.888, 8.255, 5.652], [6.811, 3.658, 6.083], [9.481, 6.858, 10.678], [1.315, 10.039, 10.69], [4.859, 0.7, 7.037], [10.365, 4.221, 9.031], [2.873, 8.101, 11.708], [5.721, 1.178, 12.423], [3.263, 0.778, 7.471], [5.78, 3.288, 8.959], [3.482, 4.908, 10.627], [3.914, 7.117, 8.517], [10.159, 9.804, 7.355], [6.216, 0.929, 10.863], [6.037, 6.415, 6.532], [4.265, 3.652, 8.498], [0.566, 3.695, 12.909], [5.658, 1.806, 9.605], [1.48, 3.942, 9.099], [4.916, 4.645, 11.361], [0.844, 1.93, 6.198], [7.196, 6.24, 7.691], [6.655, 10.052, 5.34], [10.175, 5.834, 5.211], [2.077, 2.001, 11.342], [9.949, 5.502, 9.958], [2.39, 1.992, 6.761], [0.295, 7.633, 11.135], [2.508, 0.648, 10.521], [7.415, 8.677, 5.734], [4.446, 3.414, 12.331], [9.538, 3.039, 9.755], [2.925, 1.036, 9.026], [9.21, 0.554, 7.867], [8.287, 7.394, 8.109], [0.886, 2.176, 12.415], [6.299, 2.237, 5.476], [8.869, 8.301, 5.09], [1.388, 8.708, 11.632], [10.222, 1.77, 7.398], [6.024, 3.24, 14.343], [6.084, 9.884, 10.4], [5.069, 2.328, 13.32], [7.6, 8.695, 7.376], [9.194, 0.448, 9.457], [2.43, 9.941, 7.001], [4.613, 1.01, 15.812], [10.418, 7.736, 18.116], [6.293, 10.193, 22.299], [4.954, 10.337, 19.622], [6.266, 8.894, 25.899], [8.701, 2.356, 21.933], [5.142, 3.875, 19.182], [2.768, 8.896, 25.901], [9.334, 7.601, 21.446], [3.778, 10.123, 16.082], [2.738, 6.308, 16.163], [1.684, 6.51, 20.53], [4.513, 6.491, 23.896], [9.094, 3.52, 18.187], [4.321, 2.028, 17.055], [4.511, 2.493, 25.473], [9.764, 6.455, 25.858], [1.015, 9.215, 24.088], [2.765, 3.642, 25.91], [8.134, 9.081, 19.625], [6.262, 1.2, 25.844], [6.103, 5.235, 22.204], [2.765, 10.33, 24.367], [1.007, 1.245, 23.888], [6.267, 10.331, 24.371], [4.511, 1.24, 23.887], [9.942, 5.55, 20.081], [9.766, 10.335, 24.374], [9.766, 8.898, 25.905], [9.664, 4.734, 22.337], [4.516, 9.213, 24.082], [8.015, 1.244, 23.891], [4.516, 7.747, 25.477], [0.792, 0.554, 20.969], [8.134, 5.849, 21.394], [1.012, 2.493, 25.478], [8.2, 0.426, 18.664], [6.26, 3.642, 25.9], [0.979, 4.614, 21.193], [8.059, 9.396, 21.62], [4.59, 0.497, 21.437], [8.018, 7.747, 25.478], [2.572, 0.525, 21.778], [6.263, 5.082, 24.376], [2.764, 5.082, 24.383], [7.416, 7.614, 18.364], [6.689, 4.438, 17.019], [1.016, 7.749, 25.482], [9.763, 1.202, 25.848], [9.957, 6.143, 14.485], [8.881, 1.091, 16.785], [8.038, 0.921, 20.742], [9.765, 5.085, 24.384], [8.018, 6.493, 23.895], [4.028, 8.562, 19.373], [6.895, 7.668, 21.583], [3.043, 7.727, 17.656], [8.016, 3.967, 24.09], [8.019, 9.216, 24.085], [10.168, 0.978, 19.002], [2.765, 6.454, 25.854], [3.972, 8.794, 21.4], [2.761, 1.2, 25.838], [1.014, 3.968, 24.096], [6.268, 6.451, 25.848], [5.028, 7.264, 22.039], [3.238, 4.763, 17.354], [4.51, 3.964, 24.085], [8.013, 2.496, 25.477], [9.762, 3.644, 25.91], [4.4, 4.296, 21.16], [2.744, 4.812, 22.272], [1.011, 6.496, 23.9], [7.297, 5.858, 14.468], [0.954, 0.134, 16.203], [0.079, 2.562, 21.258], [5.684, 5.645, 12.398], [0.551, 4.628, 14.58], [10.226, 2.303, 17.398], [4.908, 2.427, 21.39], [2.29, 5.19, 14.496], [4.511, 8.703, 10.732], [0.182, 7.416, 20.008], [1.631, 2.504, 17.863], [10.493, 3.185, 15.694], [4.417, 6.372, 20.46], [6.06, 4.838, 15.332], [7.408, 5.844, 19.436], [2.512, 9.967, 18.686], [0.186, 10.304, 14.442], [8.335, 6.757, 16.791], [7.598, 9.442, 17.228], [6.949, 1.989, 18.566], [9.756, 0.029, 22.255], [2.28, 9.433, 16.947], [1.128, 1.3, 13.77], [7.146, 8.543, 14.326], [2.61, 3.71, 20.009], [9.566, 8.884, 15.466], [7.719, 9.955, 15.378], [6.879, 7.052, 12.963], [3.337, 3.227, 18.248], [5.558, 7.876, 18.345], [4.068, 1.654, 14.423], [1.506, 8.013, 15.733], [0.691, 9.181, 20.418], [10.063, 7.14, 16.229], [6.162, 0.557, 15.561], [7.756, 3.669, 20.751], [8.922, 0.407, 14.175], [4.66, 6.021, 15.451], [7.114, 3.802, 18.838], [0.794, 5.626, 16.54], [10.08, 1.496, 11.782], [0.82, 9.143, 13.138]]}, "structure_after_r2SCAN": {"cell_angstrom": [10.5, 10.5, 31.0], "elements": "Si O O Si O O Si O O O O O O O O O O O Si Si O Si O O O O Si Si O O Si O O Si Si O Si O Si Si O O O O Si Si O O O O O O O Si Si O O O Si Si Si O O Si O O O Si O O O Si O O O O Hf O O O O Hf O O O O Hf O O O O O O Hf O Hf O O Hf O O O O Hf Hf Hf Hf Hf O Hf Hf Hf Hf O Hf Hf Hf O Hf O O O O Hf O Hf O O O O O O O O O O Hf O O Hf O Hf O O O O O O Ta Ta O O Ta Ta O O O Ta O O Ta O O O O Ta O O O O Ta Ta Ta O O O O Ta O O O O Ta O O O", "tags": "001001101000110110010000100110111011001001111000011011011100100101110101111211211112112222121222212212221121211121221122111221112212122211222112111111111111111111111111111111111111111111", "positions_angstrom": [[9.808, 4.388, 5.886], [6.827, 3.411, 7.679], [8.557, 6.617, 11.959], [0.954, 9.727, 6.333], [6.502, 7.398, 5.337], [5.011, 6.888, 9.768], [3.015, 4.518, 9.12], [2.878, 5.903, 8.242], [8.581, 7.622, 9.659], [0.759, 0.532, 5.347], [5.803, 4.938, 5.889], [9.678, 7.114, 7.341], [6.048, 4.128, 10.291], [3.91, 10.319, 11.157], [9.866, 4.404, 7.5], [3.478, 8.572, 9.088], [5.877, 8.05, 12.234], [4.779, 7.23, 7.174], [6.358, 0.833, 6.321], [9.188, 1.615, 10.496], [8.28, 4.0, 5.491], [10.03, 7.358, 5.778], [0.396, 3.266, 5.393], [7.738, 0.859, 7.22], [7.686, 1.648, 10.979], [0.888, 8.255, 5.652], [6.811, 3.658, 6.083], [9.544, 6.769, 10.64], [1.425, 9.834, 10.798], [4.859, 0.7, 7.037], [10.4, 4.156, 9.002], [3.07, 7.895, 11.7], [5.828, 1.01, 12.323], [3.263, 0.778, 7.471], [5.774, 3.235, 8.946], [3.491, 4.803, 10.668], [3.914, 7.117, 8.517], [10.159, 9.804, 7.355], [6.293, 0.849, 10.752], [6.037, 6.415, 6.532], [4.265, 3.652, 8.498], [0.829, 3.308, 13.073], [5.654, 1.72, 9.526], [1.514, 3.905, 9.07], [4.904, 4.465, 11.416], [0.844, 1.93, 6.198], [7.196, 6.24, 7.691], [6.655, 10.052, 5.34], [10.175, 5.834, 5.211], [2.142, 1.767, 11.362], [9.948, 5.407, 9.926], [2.39, 1.992, 6.761], [0.428, 7.456, 11.041], [2.597, 0.448, 10.517], [7.415, 8.677, 5.734], [4.479, 3.212, 12.389], [9.648, 2.953, 9.758], [2.927, 0.953, 9.037], [9.21, 0.554, 7.867], [8.287, 7.394, 8.109], [0.961, 1.823, 12.444], [6.299, 2.237, 5.476], [8.869, 8.301, 5.09], [1.564, 8.435, 11.622], [10.222, 1.77, 7.398], [6.179, 2.908, 14.329], [6.214, 9.792, 10.309], [5.178, 2.086, 13.291], [7.6, 8.695, 7.376], [9.23, 0.387, 9.453], [2.43, 9.941, 7.001], [4.93, 0.513, 15.698], [10.718, 6.897, 18.26], [6.923, 9.161, 22.292], [5.344, 9.724, 19.677], [6.949, 7.765, 25.883], [9.343, 1.523, 21.902], [5.674, 3.028, 19.204], [3.451, 7.768, 25.885], [10.018, 6.681, 21.392], [4.1, 9.621, 15.973], [3.121, 5.707, 16.4], [2.319, 5.315, 20.356], [5.195, 5.362, 23.881], [9.597, 2.601, 18.198], [4.732, 1.487, 16.977], [5.194, 1.364, 25.457], [10.447, 5.326, 25.842], [1.697, 8.087, 24.072], [3.447, 2.513, 25.895], [8.631, 8.246, 19.64], [6.945, 0.072, 25.828], [6.856, 4.208, 22.248], [3.448, 9.202, 24.352], [1.69, 0.116, 23.872], [6.949, 9.203, 24.355], [5.193, 0.112, 23.871], [10.526, 4.554, 20.131], [10.449, 9.206, 24.358], [10.449, 7.77, 25.89], [10.29, 3.624, 22.328], [5.198, 8.085, 24.066], [8.698, 0.116, 23.876], [5.199, 6.618, 25.462], [1.466, -0.493, 20.733], [8.762, 4.881, 21.387], [1.695, 1.364, 25.462], [8.671, -0.387, 18.709], [6.942, 2.513, 25.885], [1.626, 3.54, 21.179], [8.724, 8.462, 21.624], [5.255, -0.28, 21.58], [8.7, 6.619, 25.462], [3.209, -0.295, 21.607], [6.946, 3.953, 24.361], [3.446, 3.954, 24.367], [7.719, 6.831, 18.522], [7.29, 3.675, 17.003], [1.698, 6.62, 25.467], [10.445, 0.074, 25.832], [10.287, 5.55, 14.653], [9.258, 0.28, 16.748], [8.666, 0.023, 20.796], [10.447, 3.956, 24.368], [8.701, 5.364, 23.88], [4.288, 8.092, 19.509], [7.574, 6.68, 21.572], [3.479, 7.304, 17.7], [8.698, 2.838, 24.075], [8.702, 8.087, 24.07], [10.688, 0.014, 18.905], [3.448, 5.325, 25.838], [4.58, 7.892, 21.468], [3.443, 0.071, 25.823], [1.697, 2.84, 24.08], [6.951, 5.323, 25.832], [5.688, 6.362, 22.073], [3.58, 4.223, 17.664], [5.193, 2.836, 24.07], [8.696, 1.367, 25.462], [10.445, 2.515, 25.894], [5.06, 3.319, 21.243], [3.345, 3.707, 22.303], [1.693, 5.367, 23.884], [7.557, 5.417, 14.335], [1.308, -0.33, 16.205], [0.704, 1.512, 21.183], [5.662, 5.487, 12.436], [0.963, 4.087, 14.791], [10.758, 1.438, 17.356], [5.857, 1.535, 21.548], [2.715, 4.667, 14.69], [4.696, 8.575, 10.728], [0.835, 6.383, 20.008], [2.078, 1.865, 17.897], [10.958, 2.518, 15.767], [5.021, 5.265, 20.721], [6.539, 4.375, 15.424], [7.961, 4.991, 19.434], [2.806, 9.61, 18.663], [0.399, 9.781, 14.476], [8.588, 6.169, 16.818], [7.78, 8.749, 17.335], [7.422, 1.151, 18.602], [10.532, -1.148, 22.131], [2.656, 8.947, 16.94], [1.202, 0.788, 13.685], [7.306, 8.036, 14.475], [3.263, 2.585, 20.131], [9.873, 8.317, 15.596], [7.987, 9.408, 15.529], [6.991, 6.768, 12.958], [3.829, 2.552, 18.299], [5.87, 7.129, 18.806], [4.302, 1.235, 14.387], [1.808, 7.464, 15.911], [1.791, 8.018, 20.366], [10.353, 6.568, 16.325], [6.482, 0.078, 15.51], [8.41, 2.779, 20.673], [9.125, -0.264, 14.147], [5.098, 5.447, 15.788], [7.668, 2.972, 18.79], [1.16, 5.048, 16.677], [10.072, 1.362, 11.806], [1.045, 8.628, 13.198]]}, "run_times": ["melt and quench of 2 cells with the learned potential PET-MAD, 64 runs (186 atoms): 2,757 to 5,511 s each on 4 vCPUs (AMD EPYC, Intel Xeon).", "r²SCAN relaxation, 128 runs (186 atoms): 140 to 1,916 s each on 16 vCPUs (AMD EPYC, Intel Xeon).", "HSE06 single point, 4 runs (186 atoms): 699 to 1,373 s each on 16 vCPUs (AMD EPYC, Intel Xeon)."]}